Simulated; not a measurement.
{"formula": "Rh2Zn4GeSi", "space_group": "P-6m2", "property": "orbital make-up of the electronic states", "method": {"name": "r²SCAN, with Löwdin's projections of the states", "program": "our DFT code", "known_error": "In our tests on 61 crystals, our DFT code and VASP agreed within 0.05 eV on a centre and 1 point on a share nine times in ten, but another choice of orbitals often changes a share by 10 to 60% of itself, and typically moves a centre by 0.1 eV, or by 0.3 for an early metal's d and 0.7 for a metal's p."}, "notes": ["Our DFT code projects the states on free atoms' orbitals, made orthogonal by Löwdin's method, and our own script averages over energy, so counts and shares are approximate.", "A shell's centre is the mean energy of the middle 80% of its filled states, over all its element's atoms, and its marks are the means around their 10% and 90% points. Its count includes its share of the bonds, so a formally empty shell has one too.", "In our tests against measurement (in arXiv:1505.05245 and arXiv:2007.11150), r²SCAN put the d states of Zn and Cd 1.6 to 3.2 eV too high.", "Energies are from the Fermi level, and states are counted down to −12 eV, or −17 for Zn 3d, Ge 4s, Ge 4p and Si 3p. A shell may have gaps between its marks, so its centre is a mean and needn't be a level. Weight in a distant band can pull a mark far out, and the centre too.", "Densities of states are of both spins, and are converged to about 5%, except beside narrow peaks and in dips. Those at the Fermi level are averaged over about 0.1 eV, so beside a steep edge they take in its tail.", "The rest of the states lies in shells that aren't named, such as most elements' outer s, or in no orbital, as between the atoms. Most metals' empty p shells aren't projected on, so their neighbours' counts and shares take in part of that weight."], "values": {"filled_shells": {"Rh 4d": {"electrons_per_atom": 8.6, "centre_eV": -3.29, "lower_mark_eV": -5.9, "upper_mark_eV": -1.5}, "Zn 3d": {"electrons_per_atom": 10.0, "centre_eV": -7.55, "lower_mark_eV": -8.0, "upper_mark_eV": -6.9}, "Ge 4s": {"electrons_per_atom": 1.5, "centre_eV": -9.45, "lower_mark_eV": -11.2, "upper_mark_eV": -3.8}, "Ge 4p": {"electrons_per_atom": 3.3, "centre_eV": -3.98, "lower_mark_eV": -7.5, "upper_mark_eV": -0.7}, "Si 3p": {"electrons_per_atom": 3.3, "centre_eV": -3.96, "lower_mark_eV": -7.6, "upper_mark_eV": -0.7}}, "states_at_the_fermi_level_per_eV_per_atom": 0.17, "mean_states_per_eV_per_atom_in_ranges_from_the_fermi_level": {"−1.5 to 0 eV": 0.38, "−0.3 to 0 eV": 0.21, "0 to 0.3 eV": 0.16, "0 to 1.5 eV": 0.18}, "shares_at_the_fermi_level_percent": {"Rh 4d": 31, "Ge 4p": 21, "Si 3p": 20, "Ge 4s": 3, "Zn 3d": 2, "the rest": 24}, "states_at_the_fermi_level_per_eV_per_atom_of_its_element": {"Rh 4d": 0.22, "Zn 3d": 0.007, "Ge 4s": 0.038, "Ge 4p": 0.29, "Si 3p": 0.27}}, "structure": {"cell": {"a": 4.081, "c": 8.205}, "sites": [["Rh", "1a", 0, 0, 0], ["Rh", "1d", "1/3", "2/3", 0.5], ["Zn", "2g", 0, 0, 0.3258], ["Zn", "2h", "1/3", "2/3", 0.1802], ["Ge", "1e", "2/3", "1/3", 0], ["Si", "1f", "2/3", "1/3", 0.5]], "relaxed_in": "r²SCAN", "starting_structure": "a calculated one from the Open Quantum Materials Database"}, "ground_state": {"method": "r²SCAN", "program": "our DFT code", "energy_above_hull_meV_per_atom": 40, "magnetic_order": "none"}, "notes_on_the_results": {"notes": ["Within 1.5 eV of the Fermi level the density of states, per eV and atom and averaged over about 0.1 eV, is highest (0.55) at −0.85 eV. Within 1.5 eV of the Fermi level it is lowest (0.14) at +0.40 eV."]}, "run_times": {"this_property": ["Our DFT code, r²SCAN single point with density of states (8 atoms, 500 k-points, 2,888-point k-mesh for the density of states): 59 s on 4 vCPUs (AMD EPYC)."]}}